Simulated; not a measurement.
{"formula": "BiPdCl6", "space_group": "C2/m", "property": "relaxed structure and formation energy", "method": {"name": "r²SCAN+rVV10", "program": "dft", "known_error": "On crystals of molecules or chains in our tests, it missed measured formation enthalpies by 0.07 eV per atom and volumes by 3% on average. Its competing phases and elements may have used any of our builds. Put on one zero, their energies agreed within 0.13 meV per atom in nine of ten, but about one magnetic run in fifty ended in another state."}, "notes": ["A learned potential took the relaxation's first steps, and DFT finished it. No distortion of lower symmetry was looked for, except any that an order of spins or orbitals brings, so the crystal may be unstable against one.", "The values with spin–orbit coupling rest on a further run, with no atom moved and the spins started along c. All the others leave it out. In our tests on four compounds of Pb, formation energies lay 0.12 eV per atom below measured enthalpies on average without the coupling, and 0.03 below with it.", "The hull is built from a list of measured and predicted phases of these elements, in the same method. Most of those were relaxed by a learned potential and then loosely by DFT, which in a few left the potential's cell as it was.", "In our tests the cohesive energies of 22 transition metals missed by 0.4 eV per atom on average, and a compound carries its elements' errors in proportion.", "Without spin–orbit coupling, which lowers free atoms of Tl, Pb, Bi and Po, the cohesive energy is too high.", "A label such as Cl1 counts that element's sites, in the structure's order.", "Our list of phases has no other structure of this formula, so none was compared.", "Its gap is called direct or indirect in the zone of the magnetic cell, which is twice as large as the crystal's primitive cell and folds its bands.", "Without a U, the gap in r²SCAN+rVV10 of a compound with moments on an open d shell can be several times too narrow.", "r²SCAN+rVV10 can choose the wrong magnetic order, or give one to a crystal that really has none."], "caution": "Some of these results are doubtful; see the notes after them.", "values": {"formation_energy_eV_per_atom": -0.84, "energy_above_hull_meV_per_atom": 106, "cohesive_energy_eV_per_atom": 2.7, "band_gap_eV": 0.17, "gap_is_direct": false, "least_direct_gap_eV": 0.38, "density_g_per_cm3": 3.75, "volume_Å3_per_atom": 29.21, "magnetic_order": "antiferromagnetic", "kind_of_order_is_decided_in_this_method": false, "net_moment_μB_per_formula_unit": 0.0, "formation_energy_with_spin_orbit_eV_per_atom": -0.787, "band_gap_with_spin_orbit_eV": 0.17, "dimensions_of_bonding": 1, "is_polar": false, "nearest_neighbours_Å": {"Pd–Cl": 2.31, "Bi–Cl": 2.72}, "neighbours": {"Bi": "6 Cl (4 at 2.72 and 2 at 2.77 Å) [BiCl₆ octahedron, angles 75 to 105°]", "Pd": "6 Cl (2 at 2.31 and 4 at 2.48 Å) [PdCl₆ octahedron]", "Cl1": "1 Pd at 2.31 Å and 1 Bi at 2.77 Å (Pd–Cl–Bi 83°)", "Cl2": "1 Pd at 2.48 Å and 1 Bi at 2.72 Å (Pd–Cl–Bi 81°)"}, "shortest_distances_of_other_pairs_Å": {"Bi–Pd": 3.37}, "lowest_mixture_of_other_formulas": [{"formula": "BiCl3", "space_group": "Cmc2_1", "share_of_atoms": 0.5, "formation_energy_eV_per_atom": -1.23, "structure_is_from": "our own calculations"}, {"formula": "PdCl3", "space_group": "C2/c", "share_of_atoms": 0.5, "formation_energy_eV_per_atom": -0.661, "structure_is_by_analogy": true}], "energy_above_that_mixture_meV_per_atom": 106}, "structure": {"cell": {"a": 7.526, "b": 9.896, "c": 6.736, "beta": 111.34}, "sites": [["Bi", "2a", 0, 0, 0], ["Pd", "2c", 0, 0, 0.5], ["Cl", "4i", 0.2688, 0, 0.4098], ["Cl", "8j", 0.1412, 0.1727, 0.7794]], "relaxed_in": "r²SCAN+rVV10", "before_relaxation": {"source": "a calculated one from the Alexandria database", "space_group": "C2/m", "cell": {"a": 8.051, "b": 11.224, "c": 6.765, "beta": 122.08}, "sites": [["Bi", "2a", 0, 0, 0], ["Pd", "2c", 0, 0, 0.5], ["Cl", "4i", 0.2857, 0, 0.4683], ["Cl", "8j", 0.1457, 0.152, 0.8097]]}}, "notes_on_the_results": {"notes": ["Through its 6 Cl, Bi shares faces with 2 Pd. Through its 6 Cl, Pd shares faces with 2 Bi.", "The strongest bonds, judged by their lengths, form chains, and the shortest contact between those is Cl–Cl at 3.21 Å.", "The formation energy is relative to rhombohedral Bi, fcc Pd (ferromagnetic in r²SCAN+rVV10, unlike the real metal; the moments lower that metal by about 10 meV per Pd atom) and Cl₂ molecules.", "The magnetic order is undecided, since the orders that were compared may have ended in different structures or states.", "Against the structure on which the magnetic orders were first compared, the lowest one's relaxation strains the crystal by up to 3.5% and shifts atoms by up to 0.08 Å.", "Spin–orbit coupling changes the gap by at most a third, and on average narrows the direct gaps by under a third of the least one, so the bands are taken not to be inverted by it."]}, "run_times": {"relaxation_and_ground_state": ["The learned potential PET-MAD, first guess at the structure, which DFT may not use (8 atoms): 14 s on 4 vCPUs (Intel Xeon).", "r²SCAN+rVV10 single point, 8 runs (8 atoms): from 14 s (84 k-points, light settings) to 26 s (96 k-points, spin-polarised, light settings) on 4 vCPUs (Intel Xeon), summing to 2.9 min.", "r²SCAN+rVV10 single point, 11 runs (spin-polarised, light settings): from 5 s to 26 s (both of those: 16 atoms, 48 k-points) on 16 vCPUs, summing to 2.5 min.", "r²SCAN+rVV10 relaxation, 10 runs (spin-polarised): from 12 s (8 atoms, 160 k-points, 2 steps) to 88 s (16 atoms, 96 k-points, 9 steps) on 16 vCPUs, summing to 5.3 min.", "r²SCAN+rVV10 single point with band energies, 4 runs (16 atoms, spin-polarised): from 10 s (30 k-points, bands at 12 k-points) to 72 s (192 k-points, bands at 106 k-points) on 16 vCPUs, summing to 2.6 min.", "r²SCAN+rVV10+SOC single point with band energies, 2 runs (16 atoms, 30 k-points): 32 s (bands at 12 k-points) and 80 s (with a search for the band edges over many further k-points) on 16 vCPUs (Intel Xeon).", "Together these used 3.5 vCPU-hours."]}}